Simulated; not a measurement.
{"formula": "HfNiGe", "space_group": "Pnma", "property": "surface energy and work function", "of": {"face": "(1 0 0)", "termination": "Hf, with Ni at 0.78 Å beneath it as cut"}, "method": {"name": "r²SCAN on a slab", "program": "dft", "known_error": "In our r²SCAN tests, work functions were 0.2 eV too low on average and up to 0.7 (37 faces of 16 crystals), and five elements' mean surface energies within 21% of measurement; compounds' are untested."}, "notes": ["The slab has no spin, so any moment that Ni would take up at the face is left out.", "The surface stress is rough: in our test on one face of a metal, it went from 0.8 to 1.9 N/m with the mesh and the thickness.", "The cut breaks 21.4 Hf–Ni (2.83 to 3.07 Å), 14.3 Hf–Ge (2.72 Å), 14.3 Hf–Hf (3.36 to 3.38 Å), 7.1 Ni–Ge (2.46 Å) and 7.1 Ni–Ni (2.79 Å) bonds per nm², for the two new faces together.", "The slab is bare and stoichiometric. A learned potential (PET-OMat) chose its cut and starting positions, from which r²SCAN relaxed it. A reconstruction may have been missed, and no other thickness was tried.", "The values leave out spin–orbit coupling.", "The remaining notes are on the crystal's structure and ground state.", "A real form can lie above another if it is made at high pressure or temperature. DFT can also misrank two forms, as r²SCAN puts rutile above anatase, and hcp Co above bcc."], "structure": {"cell": {"a": 6.49, "b": 3.848, "c": 7.269}, "sites": [["Hf", "4c", 0.0184, 0.25, 0.1902], ["Ni", "4c", 0.1389, 0.25, 0.5622], ["Ge", "4c", 0.2652, 0.25, 0.8851]], "relaxed_in": "r²SCAN", "starting_structure": "a calculated one from the Materials Project", "slab": {"atoms": 24, "thickness_A": 13.0, "surface_cell": {"a": 3.85, "b": 7.27, "gamma": 90.0}}}, "values": {"surface_energy_J_per_m2": 2.52, "work_function_eV": 3.12, "tensile_surface_stress_averaged_over_directions_N_per_m": -1.9, "outer_atoms_move_out_from_slab_middle_A": {"Hf": -0.3}}, "ground_state": {"method": "r²SCAN", "program": "dft", "energy_above_hull_meV_per_atom": 37, "magnetic_order": "none"}, "notes_on_the_results": {"notes": ["Another cut of this face gives 2.43 J/m².", "The remaining notes are on the crystal's structure and ground state.", "The crystal lies 37 meV per atom above another structure of this formula, one built by analogy with a form of HfNiSn, in space group F-43m."]}, "run_times": {"this_property": ["The learned potential PET-OMat, first guess at the structure, which DFT may not use (12 atoms): 9 s on 4 vCPUs (AMD EPYC).", "The learned potential PET-OMat, screening and relaxations of candidate slabs, 3 runs (at most 112 atoms): from 66 s (1 face) to 4.4 min (13 faces) on 16 vCPUs (AMD EPYC), summing to 6.6 min.", "r²SCAN relaxation in a fixed cell, 4 runs (cell with vacuum): from 34 s (24 atoms, 50 k-points, 7 steps) to 1.8 min (36 atoms, 40 k-points, 7 steps) on 16 vCPUs (AMD EPYC), summing to 3.6 min.", "r²SCAN single point, 7 runs: from 23 s (12 atoms, 1,215 k-points) to 86 s (36 atoms, 90 k-points, cell with vacuum) on 16 vCPUs (AMD EPYC), summing to 4.8 min.", "Together these used 4.0 vCPU-hours.", "These runs were for 4 cuts of its faces together."]}}